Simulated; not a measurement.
{"formula": "AgCu2O2(SO4)2", "space_group": "C2/m", "property": "magnetocrystalline anisotropy and orbital moments", "method": {"name": "r²SCAN with spin–orbit coupling, by second variation with a local stand-in for r²SCAN's exchange–correlation kernel in the spins' response", "program": "dft", "known_error": "Our tests hardly cover such a crystal, and so don't give its error."}, "notes": ["These values belong to the calculated collinear order, which may well not be the real one, and another order would have others.", "Orbital moments are means over a site's atoms, within atomic spheres, in second variation, and positive where parallel to the atom's spin.", "The finest k-mesh has 1,960 points, with 105 empty bands and a smearing of 0.1 eV.", "The anisotropy is for 0 K, and includes the dipolar energy. We haven't tested the orbital moments against measurements.", "An element's sites are numbered as they come in the structure.", "The remaining notes are on the crystal's structure and ground state.", "r²SCAN binds monovalent Cu in oxides too weakly against divalent Cu and the metal, by about 0.1 eV for each Cu atom in our test against measurement. So it makes Cu₂O unstable against CuO and Cu, though the real one is stable.", "Without a U, r²SCAN can turn an insulating oxide or halide with moments into a metal.", "r²SCAN can give a metal moments that are too large, or that the real one lacks, and can choose the wrong order."], "caution": "Some of these results are doubtful; see the notes after them.", "values": {"anisotropy_constant_MJ_per_m3": 0.01, "anisotropy_energy_meV_per_magnetic_atom": 0.0057, "easy_axis": "[0.83 0 1]", "hard_axis": "[1 0 −0.84]", "direction_is_clear_of_the_known_error": false, "spin_magnetisation_T": 0.07, "orbital_moments_μB": {"spins along [0.83 0 1]": {"Cu": 0.005, "O1": 0.0}, "spins along b": {"Cu": 0.005, "O1": 0.007}}}, "structure": {"cell": {"a": 8.705, "b": 5.9, "c": 7.951, "beta": 119.39}, "sites": [["Ag", "2a", 0, 0, 0], ["Cu", "4f", 0.25, 0.25, 0.5], ["S", "4i", 0.4255, 0, 0.208], ["O", "4i", 0.1628, 0, 0.545], ["O", "4i", 0.306, 0, 0.0026], ["O", "4i", 0.3355, 0, 0.3222], ["O", "8j", 0.0421, 0.2905, 0.2568]], "relaxed_in": "r²SCAN", "starting_structure": "a calculated one from the Materials Project"}, "ground_state": {"method": "r²SCAN", "program": "dft", "energy_above_hull_meV_per_atom": 147, "magnetic_order": "ferromagnetic", "kind_of_order_is_decided_in_this_method": false}, "notes_on_the_results": {"notes": ["These values may be far off, even in sign, since it is an insulator in which O's moment isn't that of a d shell.", "Spin–orbit coupling is added to the collinear state by second variation. In r²SCAN the spin moments within atomic spheres are Cu 0.06, O1 0.37 μB.", "The easiest direction comes out as [0.83 0 1]. Spins along b cost 0.0057 meV per magnetic atom more, and along [1 0 −0.84], the hardest, 0.0154. The barrier between the first two is K = 0.0103 MJ/m³, to within about 0.0004 from the k-points and their smearing. K is less than semilocal functionals usually miss by in an insulator, so which direction is easier isn't settled.", "In meV per magnetic atom, the energy along b less that along [0.83 0 1] is made of +0.0071 from spin–orbit coupling in second variation and −0.0014 from the dipolar fields of every atom's moment, an anion's too (without a sample's shape). Half the change in each element's spin–orbit energy is Ag +0.0000, Cu +0.0034, S +0.0000, O +0.0046. That splits what two elements cause together equally between them, and would add up to the first part if second order were exact.", "The anisotropy field 2|K|/M would be 0.395 T and the hardness 1.74, but no field, magnetic hardness or energy product is given as a value, since K's sign isn't settled.", "The DFT code's own check of how the spins respond is poor here, so second variation may be far off a self-consistent result.", "The remaining notes are on the crystal's structure and ground state.", "The magnetic order is undecided, since the lowest states are too close to rank with confidence."]}, "run_times": {"this_property": ["r²SCAN single point with force-theorem magnetic anisotropy, 3 runs (15 atoms, spin-polarised): from 23 s (100 k-points) to 2.2 min (245 k-points, 1,960-point k-mesh for the non-self-consistent bands) on 16 vCPUs (AMD EPYC), summing to 3.5 min.", "pymatgen, Ewald sums of magnetic dipoles: 2 s on 4 vCPUs (AMD EPYC).", "Together these used 57 vCPU-minutes."]}}